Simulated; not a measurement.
{"material": "amorphous SiO₂/largely crystalline HfO₂ with an oxide layer of 50% Be and 50% Mg, at 10.9×10¹⁴ cations/cm²", "family": "thinner and thicker dipole layers between amorphous silica and largely crystalline hafnia", "design": {"dopant": "Be", "codopant": "Mg", "share": 50, "cations": 12}, "added_cations_1e14_per_cm2": {"Be": 5.44, "Mg": 5.44}, "method": "Learned potentials made this structure. NEP89 quenched the two films, and PET-MAD relaxed them, and then, with every mass set to 25 u, melted the middle of the stack at 5000 K, held it at 3200 K for 4.5 ps, cooled it to 1400 K in 9 ps and then to 100 K, and relaxed it. r²SCAN at 500 eV (PAW, Γ point, dipole correction) then relaxed it for up to 12 steps, towards 0.12 eV/Å. Atoms tagged 0 stayed where the potentials put them, and those tagged 2 moved as one body. The undoped stacks' and crystalline oxides' values were calculated beforehand in the DFT code, with the same PAW files. A threshold shift is the vacuum step of a blank, which is the same stack with a layer of HfO₂, less this stack's. The blank's layer has as many cations as this one. What HSE06 adds to the blank is taken from a blank with eight. No cell was tested for whether bonds still join the silica to the hafnia.", "check_against_measurements": "At this dose the method failed its check. With La, Al and Y, mean shifts from the blank were 0.37 V off, where predicting no shift gives 0.29, though the three came out in the measured order. From the stack with no layer, which wasn't the check's zero, they were 0.20 V off. The measured values were interpolated or scaled from other doses, and the other elements and quantities are unchecked at this one. No measured shift was compared for Be. Measured with Mg alone, in other stacks: −0.2 V (Ritzenthaler et al., ICICDT 2015) and −0.5 V (Sato et al., VLSI Symposium 2008), both at unknown doses.", "limits": "There is no silicon channel, gate metal or fixed charge, and the layer was put at the interface by hand. The potentials have no explicit long-range electrostatics. PET-MAD's energies favour large dipoles more than r²SCAN's do, so it probably exaggerates differences between layers. The slab's free faces can set its gap. The melt's height is fixed by an assumed volume for each oxide, which the added thickness mostly repeats.", "note": "This is one small glass. Its step scatters from glass to glass by 0.6 to 1.2 V, depending on the layer, so only the mean of many is a prediction. A state's shares are as the DFT code divides it among the atoms, and another division would give other shares.", "zero_of_the_shifts": "The blank only adds HfO₂ to HfO₂, which should shift nothing, yet its vacuum step lies 0.41 ± 0.05 V from that of the stack with no layer, for an unknown cause. So the zero of these shifts is unsure by about that much, and those from the blank were mostly more negative than the measured ones. This layer's mean shift is negative from the blank and positive from the stack with no layer, so the calculation doesn't show which way it moves a threshold.", "threshold_shift_of_all_cells_V": {"mean": -0.399, "standard_error": 0.084, "cells": 128, "mean_from_the_stack_with_no_layer": 0.011}, "r2SCAN": {"vacuum_step_hafnia_less_silica_eV": 0.661, "slab_gap_eV": 3.474, "highest_filled_state_shares": {"O": 0.95, "Si": 0.0, "Hf": 0.05, "Be": 0.0, "Mg": 0.0}, "lowest_empty_state_shares": {"O": 0.66, "Si": 0.26, "Hf": 0.02, "Be": 0.01, "Mg": 0.05}, "threshold_shift_V": -2.52, "largest_force_left_eV_per_angstrom": 0.086, "dopants": {"Be": {"effective_coordination_number": 3.2, "oxygen_bond_angstrom": 1.569, "share_of_its_oxygens_on_Si": 0.5, "share_of_its_oxygens_on_Hf": 0.56}, "Mg": {"effective_coordination_number": 3.79, "oxygen_bond_angstrom": 2.001, "share_of_its_oxygens_on_Si": 0.48, "share_of_its_oxygens_on_Hf": 0.48}}, "Si_O_Si_bridges": 39, "oxygens_on_one_Si": 17, "O_O_bonds": 0}, "structure_from_the_learned_potentials": {"cell_angstrom": [10.5, 10.5, 28.0], "elements": "O Si O O O O Si O O O Si O O Si O O Si Si Si O O Si O O O Si Si O Si O O O Si O O Si Si O O Si O Si O Si O O O O Si Si O O Si O O Si O O Si O O O O O O O Si O O O Si O O O Hf O O O O O Hf O O Hf O O Hf O O O Hf O O O Hf O O O Hf O Hf O O O O O O O O O O O Hf O O Hf Hf Hf O O Hf O O Hf Hf Hf Hf Hf Hf Hf O O O Hf Hf Hf O O O O O O Hf O Be O Mg Be O Be Be Mg O Mg Mg Be Be Mg O O O O O O O Mg O O", "tags": "010010001011001101110100101100110100100110001000000100100001011101101111112212221112112212212112212111222112122222112122222121222111111121111212111111111111111111111111", "positions_angstrom": [[7.891, 5.193, 6.167], [9.402, 1.898, 10.32], [6.822, 0.282, 7.897], [1.609, 0.13, 7.848], [2.256, 1.582, 9.904], [0.536, 1.276, 5.726], [8.693, 3.921, 6.831], [8.406, 7.182, 7.868], [3.766, 8.566, 12.483], [0.491, 7.145, 7.761], [8.997, 4.593, 9.963], [7.887, 1.851, 9.682], [2.058, 3.404, 5.217], [9.74, 7.282, 8.807], [9.756, 5.998, 9.828], [6.532, 8.522, 9.822], [4.563, 2.6, 8.106], [1.183, 7.498, 16.057], [2.875, 8.325, 11.23], [5.407, 5.928, 9.307], [5.439, 8.671, 7.6], [7.054, 1.194, 13.831], [3.94, 5.146, 5.079], [1.858, 6.798, 5.488], [3.928, 7.525, 10.08], [4.308, 0.776, 5.777], [5.663, 7.241, 10.367], [1.708, 8.801, 16.925], [6.03, 9.64, 8.751], [7.02, 7.79, 5.694], [3.316, 0.181, 14.702], [2.502, 9.641, 10.39], [7.302, 1.797, 8.163], [9.884, 8.364, 10.033], [4.41, 7.724, 5.333], [0.564, 7.515, 6.164], [10.378, 7.876, 11.571], [9.622, 7.086, 5.537], [4.414, 2.258, 5.028], [3.437, 0.464, 10.421], [9.683, 1.06, 11.59], [1.221, 1.483, 8.65], [6.127, 2.892, 8.204], [3.434, 6.524, 5.814], [5.668, 0.532, 13.321], [3.928, 3.719, 7.151], [5.436, 10.142, 5.42], [4.317, 1.161, 7.369], [8.194, 6.815, 6.288], [3.628, 3.622, 5.562], [8.135, 2.38, 6.879], [1.168, 6.07, 16.956], [0.884, 2.815, 6.146], [3.536, 6.479, 7.424], [10.192, 1.347, 9.019], [1.424, 10.497, 6.226], [8.848, 4.271, 8.392], [2.868, 0.084, 5.489], [5.616, 8.594, 5.984], [9.953, 3.426, 10.59], [0.703, 9.109, 5.907], [9.998, 9.078, 12.578], [3.584, 0.996, 11.934], [4.849, 0.004, 9.648], [10.112, 3.799, 6.058], [4.26, 2.896, 9.662], [3.744, 6.14, 8.982], [1.507, 2.741, 7.663], [6.101, 6.809, 11.768], [7.493, 2.594, 13.102], [4.114, 0.912, 13.49], [9.92, 6.529, 12.397], [7.604, 5.131, 13.313], [7.744, 7.503, 13.682], [10.113, 0.59, 21.442], [8.365, 9.973, 21.155], [8.517, 5.308, 17.367], [6.613, 9.651, 22.967], [8.364, 7.25, 20.963], [8.361, 2.0, 20.956], [10.201, 4.479, 16.613], [2.13, 7.11, 14.775], [6.494, 3.245, 18.478], [4.862, 8.504, 22.544], [9.287, 2.647, 15.779], [3.13, 3.387, 18.842], [1.362, 8.506, 22.548], [1.362, 4.727, 21.158], [7.433, 8.959, 16.062], [4.862, 9.974, 21.153], [8.362, 3.251, 22.542], [7.014, 1.35, 15.431], [8.363, 4.725, 21.156], [9.947, 3.241, 18.493], [8.508, 7.072, 18.8], [3.114, 1.959, 22.911], [3.117, 7.21, 22.92], [3.597, 4.253, 15.752], [6.612, 5.839, 21.447], [3.071, 0.638, 19.276], [8.755, 8.904, 14.681], [1.457, 3.466, 17.004], [4.86, 4.726, 21.156], [6.609, 7.211, 22.915], [6.612, 1.959, 22.909], [9.81, 5.719, 19.445], [1.099, 2.129, 14.547], [4.859, 7.251, 20.96], [4.727, 9.02, 17.575], [4.86, 2.0, 20.956], [10.109, 1.958, 22.914], [1.362, 9.975, 21.155], [3.112, 0.59, 21.441], [1.359, 7.253, 20.965], [1.494, 7.522, 11.476], [10.19, 10.218, 17.523], [8.364, 8.503, 22.546], [2.67, 2.235, 15.627], [3.111, 9.652, 22.968], [1.359, 2.002, 20.958], [4.861, 3.251, 22.541], [10.114, 9.65, 22.971], [10.11, 7.208, 22.924], [8.166, 4.104, 19.053], [10.112, 5.841, 21.449], [1.228, 2.246, 18.819], [1.361, 3.253, 22.544], [6.614, 0.588, 21.44], [3.111, 5.841, 21.448], [4.9, 2.174, 18.848], [4.002, 2.47, 14.023], [3.674, 6.224, 18.702], [4.195, 1.4, 17.03], [4.227, 4.538, 13.672], [6.661, 9.874, 17.664], [2.892, 4.952, 17.517], [6.612, 4.399, 22.969], [6.141, 0.632, 19.207], [8.142, 0.024, 13.43], [0.017, 0.672, 19.261], [5.395, 4.042, 12.123], [10.112, 4.398, 22.972], [3.164, 10.197, 17.515], [3.11, 4.399, 22.971], [6.457, 6.561, 13.305], [6.869, 5.792, 19.373], [8.735, 3.731, 14.154], [9.286, 10.42, 12.405], [2.751, 5.17, 9.662], [10.372, 1.551, 15.186], [8.247, 1.538, 16.302], [1.046, 5.797, 13.48], [2.56, 4.708, 12.671], [2.804, 3.673, 10.866], [5.803, 4.063, 10.168], [8.574, 6.328, 13.155], [6.997, 4.029, 12.353], [3.845, 7.85, 14.211], [8.364, 0.622, 17.551], [9.908, 0.097, 15.486], [9.685, 8.503, 18.217], [7.606, 4.456, 10.755], [10.196, 7.777, 15.507], [1.484, 0.983, 17.133], [10.23, 4.896, 14.684], [5.172, 7.402, 18.982], [5.071, 6.32, 14.098], [6.916, 8.376, 18.85]]}, "structure_after_r2SCAN": {"cell_angstrom": [10.5, 10.5, 28.0], "elements": "O Si O O O O Si O O O Si O O Si O O Si Si Si O O Si O O O Si Si O Si O O O Si O O Si Si O O Si O Si O Si O O O O Si Si O O Si O O Si O O Si O O O O O O O Si O O O Si O O O Hf O O O O O Hf O O Hf O O Hf O O O Hf O O O Hf O O O Hf O Hf O O O O O O O O O O O Hf O O Hf Hf Hf O O Hf O O Hf Hf Hf Hf Hf Hf Hf O O O Hf Hf Hf O O O O O O Hf O Be O Mg Be O Be Be Mg O Mg Mg Be Be Mg O O O O O O O Mg O O", "tags": "010010001011001101110100101100110100100110001000000100100001011101101111112212221112112212212112212111222112122222112122222121222111111121111212111111111111111111111111", "positions_angstrom": [[7.891, 5.193, 6.167], [9.429, 1.886, 10.284], [6.822, 0.282, 7.897], [1.609, 0.13, 7.848], [2.25, 1.557, 9.903], [0.536, 1.276, 5.726], [8.693, 3.921, 6.831], [8.406, 7.182, 7.868], [3.903, 8.537, 12.373], [0.491, 7.145, 7.761], [9.045, 4.585, 9.951], [7.895, 1.84, 9.683], [2.058, 3.404, 5.217], [9.74, 7.282, 8.807], [9.806, 5.984, 9.795], [6.58, 8.516, 9.783], [4.563, 2.6, 8.106], [1.376, 7.433, 15.885], [2.97, 8.299, 11.156], [5.458, 5.889, 9.24], [5.439, 8.671, 7.6], [7.247, 1.159, 13.633], [3.94, 5.146, 5.079], [1.858, 6.798, 5.488], [4.008, 7.504, 10.008], [4.308, 0.776, 5.777], [5.74, 7.206, 10.301], [1.908, 8.738, 16.722], [6.03, 9.64, 8.751], [7.02, 7.79, 5.694], [3.6, 0.037, 14.606], [2.542, 9.614, 10.341], [7.302, 1.797, 8.163], [9.924, 8.356, 10.016], [4.41, 7.724, 5.333], [0.564, 7.515, 6.164], [10.512, 7.824, 11.511], [9.622, 7.086, 5.537], [4.414, 2.258, 5.028], [3.453, 0.448, 10.402], [9.881, 0.983, 11.456], [1.221, 1.483, 8.65], [6.127, 2.892, 8.204], [3.434, 6.524, 5.814], [5.852, 0.534, 13.095], [3.928, 3.719, 7.151], [5.436, 10.142, 5.42], [4.317, 1.161, 7.369], [8.194, 6.815, 6.288], [3.628, 3.622, 5.562], [8.135, 2.38, 6.879], [1.366, 6.014, 16.783], [0.884, 2.815, 6.146], [3.536, 6.479, 7.424], [10.17, 1.401, 8.924], [1.424, 10.497, 6.226], [8.848, 4.271, 8.392], [2.868, 0.084, 5.489], [5.616, 8.594, 5.984], [9.991, 3.411, 10.572], [0.703, 9.109, 5.907], [10.221, 9.04, 12.517], [3.639, 0.967, 11.902], [4.867, -0.006, 9.632], [10.112, 3.799, 6.058], [4.266, 2.868, 9.662], [3.793, 6.11, 8.963], [1.507, 2.741, 7.663], [6.217, 6.727, 11.668], [7.729, 2.53, 12.872], [4.308, 0.865, 13.404], [10.074, 6.471, 12.32], [7.765, 5.059, 13.254], [7.914, 7.45, 13.524], [10.35, 0.519, 21.214], [8.603, 9.902, 20.927], [8.706, 5.201, 17.147], [6.851, 9.58, 22.739], [8.602, 7.179, 20.735], [8.598, 1.929, 20.728], [10.416, 4.425, 16.455], [2.343, 7.051, 14.616], [6.713, 3.164, 18.258], [5.1, 8.433, 22.316], [9.533, 2.545, 15.599], [3.348, 3.317, 18.661], [1.599, 8.435, 22.32], [1.599, 4.656, 20.93], [7.596, 8.921, 15.84], [5.1, 9.903, 20.924], [8.599, 3.18, 22.314], [7.196, 1.39, 15.22], [8.601, 4.654, 20.927], [10.167, 3.163, 18.296], [8.716, 6.983, 18.584], [3.351, 1.888, 22.683], [3.355, 7.139, 22.692], [3.83, 4.231, 15.65], [6.85, 5.768, 21.218], [3.299, 0.562, 19.042], [8.964, 8.838, 14.519], [1.672, 3.415, 16.834], [5.098, 4.655, 20.928], [6.847, 7.14, 22.687], [6.849, 1.888, 22.681], [10.042, 5.646, 19.198], [1.351, 2.033, 14.369], [5.096, 7.18, 20.732], [4.94, 8.94, 17.323], [5.098, 1.929, 20.727], [10.346, 1.886, 22.686], [1.599, 9.904, 20.927], [3.35, 0.519, 21.212], [1.597, 7.182, 20.737], [1.613, 7.452, 11.346], [10.394, 10.158, 17.322], [8.601, 8.432, 22.318], [2.865, 2.211, 15.523], [3.349, 9.581, 22.74], [1.596, 1.931, 20.73], [5.098, 3.18, 22.313], [10.352, 9.579, 22.743], [10.347, 7.137, 22.696], [8.383, 4.008, 18.859], [10.349, 5.77, 21.221], [1.451, 2.168, 18.632], [1.598, 3.182, 22.316], [6.852, 0.517, 21.212], [3.349, 5.77, 21.22], [5.12, 2.105, 18.64], [4.2, 2.416, 13.941], [3.863, 6.165, 18.573], [4.412, 1.353, 16.825], [4.395, 4.531, 13.622], [6.869, 9.788, 17.483], [3.087, 4.908, 17.39], [6.849, 4.328, 22.741], [6.364, 0.566, 18.983], [8.316, -0.032, 13.276], [0.229, 0.599, 19.048], [5.546, 3.974, 12.097], [10.349, 4.327, 22.743], [3.388, 10.133, 17.271], [3.348, 4.328, 22.743], [6.624, 6.521, 13.205], [7.09, 5.714, 19.143], [8.928, 3.64, 14.019], [9.502, 10.374, 12.321], [2.807, 5.14, 9.649], [10.614, 1.458, 15.004], [8.422, 1.515, 16.116], [1.225, 5.767, 13.385], [2.726, 4.67, 12.614], [2.823, 3.647, 10.866], [5.844, 4.029, 10.162], [8.752, 6.244, 13.111], [7.143, 3.98, 12.277], [4.048, 7.893, 14.141], [8.569, 0.552, 17.316], [10.161, -0.006, 15.269], [9.86, 8.431, 17.943], [7.653, 4.453, 10.709], [10.393, 7.66, 15.301], [1.699, 0.923, 16.926], [10.409, 4.819, 14.516], [5.396, 7.318, 18.774], [5.246, 6.314, 14.008], [7.127, 8.296, 18.65]]}, "run_times": ["melt and quench of 2 cells with the learned potential PET-MAD, 64 runs (168 atoms): 2,767 to 6,503 s each on 4 vCPUs (AMD EPYC, Intel Xeon).", "r²SCAN relaxation, 128 runs (168 atoms): 121 to 727 s each on 16 vCPUs (AMD EPYC, Intel Xeon).", "HSE06 single point, 4 runs (168 atoms): 395 to 955 s each on 16 vCPUs (AMD EPYC, Intel Xeon)."]}